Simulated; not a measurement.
{"formula": "LaMgZnAl", "space_group": "F-43m", "property": "optical response and colour of a metal", "method": {"name": "r²SCAN", "program": "dft", "known_error": "In our tests on 21 metals, its reflectance near 633 nm missed the measured one by 4 percentage points in the median, but by 19 to 28 in copper, TiN and AuAl₂, and in an earlier test by 38 in VN."}, "notes": ["The spectrum is that of independent particles, without local fields or spin–orbit coupling. The free electrons' damping isn't calculated, but taken as 0.1 eV. The transitions between bands are smeared by 0.1 eV, and their lifetimes, which would smooth peaks and dips, are left out.", "A reflectance is a flat surface's at normal incidence, and the colour is that of its mirror reflection in daylight. They and ε are means over polarisations. The film is free-standing and has that mean ε, and the sunlight is AM1.5G. The sphere is far smaller than the wavelength, and a value for a range is a mean over photon energy.", "r²SCAN misplaces the f levels of La, so the transitions from or to them are unreliable.", "The lowest plasmon is taken as the first energy at which ε₁ rises through zero with an ε₂ under 2, or under 5 if that zero is sharp. The strongest peak of energy loss can lie far higher. Over 8 eV ε₁ often grazes zero, so the plasmon can be many eV wide, and another zero could have counted. Its energy hasn't been tested against measurement."], "structure": {"cell": {"a": 7.131}, "sites": [["La", "4a", 0, 0, 0], ["Mg", "4b", 0.5, 0.5, 0.5], ["Zn", "4c", 0.25, 0.25, 0.25], ["Al", "4d", 0.75, 0.75, 0.75]], "relaxed_in": "r²SCAN", "starting_structure": "a calculated one from the Alexandria database"}, "values": {"unscreened_plasma_energy_of_free_electrons_eV": 3.94, "lowest_plasmon_eV": 12.56, "interband_onset_eV": null, "reflectance_percent": {"450 nm": 65, "550 nm": 61, "633 nm": 58, "650 nm": 59}, "permittivity_at_633_nm": {"ε1": -1.1, "ε2": 25}, "interband_ε2": {"0.5 eV": 103, "0.75 eV": 67, "1 eV": 35, "1.25 eV": 18, "1.5 eV": 15, "2 eV": 25, "3 eV": 13, "5 eV": 6.6}, "plasmonic_quality_−ε1/ε2_at_633_nm": 0.04, "colour_CIELAB": {"L*": 82, "a*": 0, "b*": -4, "C*": 4}, "sunlight_absorbed_by_an_opaque_piece_percent": 36, "daylight_through_a_10_nm_film_percent": 17, "absorption_of_a_small_sphere_in_water_um2_per_um3": {"400 to 700 nm": 12, "700 to 1350 nm": 5.9}, "mean_interband_ε2_from_800_to_2500_nm": 43}, "ground_state": {"method": "r²SCAN", "program": "dft", "energy_above_hull_meV_per_atom": 97, "magnetic_order": "none"}, "notes_on_the_results": {"notes": ["The mean ε₁ first rises through zero at 1.50 eV, but with an ε₂ of 15 that is too damped to count as a plasmon. The lowest zero that is sharp, or has little loss, is the plasmon at 12.56 eV.", "Up to 8 eV, the mean ε₂ of the transitions between bands has local peaks of 28 at 1.8 eV and 6.5 at 5.0 eV. It is already over 1 at 0.3 eV, the lowest energy that is looked at, so no onset is given. A clear window, in which it stays under 1 just above the plasmon, is looked for only where the plasmon lies under 5 eV.", "Between 0.5 and 5 eV, a small sphere of it in water absorbs with its most prominent peak at 4.33 eV, where its cross-section for each volume is 114 μm² per μm³ and ε is −3.4 + 4.1i. The sphere's plasmon needs ε₁ near −3.5 and a small ε₂."]}, "run_times": {"this_property": ["r²SCAN single point with independent-particle optics (4 atoms, 9×9×9 k-mesh, 58 bands, k·p interpolation between the k-points): 43 s on 4 vCPUs (Intel Xeon)."]}}